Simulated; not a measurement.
{"film": "Cu", "face": "Cu(111)", "precursor": "[CuCl]3", "co_reactants": ["HCHO"], "about": "A calculated cycle of thermal atomic layer deposition (ALD), in growth on one face of the film itself, so it says nothing of nucleation on another material. Its values are calculated, and use a measurement only where they say so. The precursor and the process may never have been tried, and volatility wasn't calculated. * marks an adsorbed species, (g) a gas and (s) a solid. Formulas show which atoms are joined, and no multiple bonds.", "caveat": "In rev-vdW-DF2's tests of this slab with Cl, CO and an adatom, a finer k-mesh than the energies' moved an energy of adsorption by up to 0.02 eV (1.4%), a wider cell (where the site was the same) by 0.03 eV (2.2%), and more held layers by 0.04 eV (3.0%), where the percentages are of those energies' mean size.", "series": ["Thermal ALD on Cu(111) with HCHO, in which the metal's precursor changes", "Thermal ALD on Cu(111) from [CuCl]3, in which the co-reactant changes", "Thermal ALD from [CuCl]3 and HCHO, in which the film or its face changes"], "conditions": "[CuCl]3 at 10 Pa for 2 s, then HCHO at 100 Pa for 10 s, each followed by 5 s in vacuum. Single CuCl units are in equilibrium with larger molecules, which are taken to land as such units with no barrier.", "method": {"slab": "The slab was cut from the crystal at rev-vdW-DF2's lattice (a = 3.608 Å), and is 6.2 Å thick, with its lowest 50% of atoms held.", "dft": "Plane-wave PAW DFT in our DFT code. Each adsorbed fragment and each step was calculated alone on a slab about 11 to 14 Å wide. Learned potentials proposed poses and paths, and rev-vdW-DF2 gave the structures and the adsorbates' harmonic vibrations. r²SCAN+rVV10, optB88-vdW and RPBE are single points on those. optB88-vdW is close kin to rev-vdW-DF2, so their agreement shows little. RPBE has no dispersion, and can leave a molecule unbound on those structures, which acts as a false barrier to its landing, so its kinetics means little for bulky precursors.", "network": "The steps were listed by rule: the loss of each ligand, the scissions of small fragments, chosen transfers of H and of ligands, and the ways to volatile products. A step outside that list may be faster. A metal complex or silane that any of our cycles doses is taken only in the pose in which it lands, even where a step makes it on the face. Some have a form that is lower by 0.2 to about 2 eV, so such a step can be far too slow. No step here joins C* to C2*, which can matter. ", "rates": "Harmonic transition-state theory, on the adsorbates' own modes less a saddle's lowest, with those under 50 cm⁻¹ raised to that, and ideal gases with their full entropy. There's no tunnelling, and equivalent paths count once. Diffusion and a molecule's landing in its adsorbed state are assumed to have no barrier. An atom joins or leaves a solid, with no barrier, as a bare adatom. On a flat face a lone one usually lies well above the solid, so the last ligand may leave more easily at a real step or island. A metal atom can also do so with one of the face's O, as at a kink, and in a further run with one halogen. Either can give etching, which may or may not be real. Where DFT's layers of a compound film's own elements, or of Al or Zn, gather into islands, atoms also pass straight between those and the solids, which can speed etching as well as growth, though a step's values are a lone adatom's. Other atoms first have to leave theirs.", "simulation": "Our own mean-field rate equations, with 15 sites a nm² and nothing fitted to measurements, ran from the clean face for up to 100 cycles. Residues can go on building up for thousands, so even a growth that isn't marked as still changing may later fall, or stop. By-products never return, one with a metal, Si or B but no C or H leaves no faster than its vapour pressure in that functional allows (where it isn't also a reactant, and the calculated solids and 100 Pa of O2 can make it up; RPBE's is often many powers of ten above the others', and can give false etching), and the face keeps its structure. In a cycle, residues stay on top and block the face, and a solid that their chemical potentials favour is only noted. The precursor was also run by itself, on the steps that all its cycles on this face share, and once more with its metal's carbides, nitrides, oxides and phosphides free to grow and one atomic layer of the film within reach. Any carbon of its own can also become graphite, with no barrier, in a third such run, and in no other. In those three its own O, and its N except on a nitride, are crowded as its other fragments are. No other solid has a surface of its own, so the model can miss the growth of an oxide that ends a real window. The cycles ended sooner only where they repeated exactly, or were very slow to integrate. Any others are marked as still changing if their deposit varied by over 5% plus 0.005 atoms a nm² in the last 30, unless they swing. A swing's mean can depend on the time steps. Bare foreign adatoms that are under 1e-20 a site name no solid, unless the face also holds islands of them, or bare carbon chains.", "crowding": "A fragment's binding weakens as in DFT's layers of it, or of one with the same two or more atoms other than H, and steeply beyond the densest, which a small cell can make too sharp for a large ligand. Any other, and NH3, is raised by the layer's spreading pressure times its van der Waals footprint, and if it's volatile by at most its binding. Any attraction in DFT's layers is left out, unless single atoms gather into islands. A gas with a calculated vapour pressure counts as volatile above 1e-4 Pa, a sharp switch that can itself start or stop the growth. Only this cycle's own layers lend their curves, so another cycle on this face may crowd the same fragment differently. A molecule that may lie on top of the layer takes almost no room, so one that evaporates slowly can pile up past a layer. A metal complex's saddle is raised as its reactants are, and any other by the mean of its two sides. There are no hydrogen bonds between unlike species, so NH3 and H2O are hindered too much. In 5678 of our rev-vdW-DF2 calculations of a fragment or a saddle in a layer of another, made after this rule was chosen, the mean rise was 0.52 eV, and 0.80 eV by this rule, whose mean error was 0.50 eV (77% of the rises' mean size). 40% of those layers were of O, CO, Cl or F, and 75% on pure metals. A full layer can jam, since a step's products need their whole size in it, which can give a false lack of growth. Growth can be very sensitive to those sizes: making one residue 7% smaller cut one cycle's a hundredfold, and giving fragments that differ only in H their own sizes, in place of one, moved some onsets by over 200 K, in several functionals alike. The model also assumes that H crowds only H, that bare metal atoms crowd only each other, that a co-reactant's own O, N, halogen, Si, B, Al or Zn species crowd only each other (but for O beside a halide or oxide precursor), and that all the rest crowd each other. In DFT's layers those groups do crowd each other. The assumption stands in for a real layer's defects and for reactions on top of it, so the groups' amounts can add up to more than a real face holds. One further run has a single group."}, "checks_against_measurements": ["This model missed our pass mark against published processes (70% of each outcome right, and temperatures within 50 K, better than guessing their median and 75% in order). So did an earlier version, whose cases guided its changes. It ran at its own doses, on flat faces, and is fitted to no case, but wasn't built blind to any. Growth counted, self-limited or not, at any temperature that the paper tried, unless one foreign solid stayed favoured. The figures are rev-vdW-DF2's. Its new cases are too few for a pass. Of 6 processes that grew the metal, it grew it in 3, but all of those are just old cases with one more dose. In 6 that grew an oxide or a nitride, it grew no metal, but nothing else either. For 7 precursors, its temperatures of decomposition were a mean 219 K from the published ones (42% of the absolute temperature; +162 K with its sign), or 120 K (23%; +40 K) if their carbon can become graphite, against 85 K for guessing their median. Many of the published ones are only upper bounds, and one is disputed. On the old cases, which are no test of the changes, it grew the metal in 19 of the 24 that did (RPBE in 4, and rev-vdW-DF2 in 2 if every adsorbate crowds every other), and wrongly in 3 of the 11 that didn't. It was off by 78 K (16%; +58 K) in 18 lowest reported temperatures of growth, against 47 K for guessing, and by 267 K (50%; +255 K) in 8 of decomposition, or 126 K (24%; +37 K) with graphite, against 86 K. Temperatures outside 50 to 650 °C count as those ends, and without graphite 9 of the 15 precursors didn't decompose below 650 °C. Most of the processes that grew the metal burn the ligands of Ru, Rh or Ir, and none confirms the model's growth from a chloride, or of a silicide or an aluminide.", "The model also missed our pass mark on published processes for Co, Cu, Ni, Pt, W and four nitrides, with no silicide or aluminide among them. They were listed beforehand, but the model was then changed after runs on closely related cycles, and a few weren't calculated. In rev-vdW-DF2 it grew the metal in 13 of 15 that did (7 if every adsorbate crowds every other, and 4 in RPBE), though two of those were only a Cu precursor's own decomposition. The count stayed at 13 until more of nitrogen's steps were added, which made it 14, but that came after these results had been seen, so the gain is no test. It grew the metal in just 2 of 12 more that had been set aside as poorer tests. It grew a conducting nitride in 2 of 10 that did, and only from 450 °C. Of 28 that gave an oxide, another nitride or nothing, it wrongly grew the conductor in 11 (4 with that crowding), and nothing in 14. With O₂ or O₃ as the only co-reactant, all 12 processes of Co, Cu, Ni and W really gave oxides, but it gave the metal in 7. It was off by a mean 122 K (23% of the absolute temperature; +89 K with its sign) in 11 lowest reported temperatures of growth, most of all on the nitrides, against 79 K for guessing their median. In 11 temperatures of decomposition, many only bounds and none on Cu or Ni, it was off by 264 K (51%; +264 K), or 135 K (26%; +84 K) with graphite, against 66 K. Those figures count as 650 °C the 2 that didn't grow below that, and the 7 that didn't decompose (1 with graphite).", "Against the tabulated enthalpies of 26 whole reactions of 12 precursors (halides, carbonyls and RuO₄), for each molecule of precursor, the mean absolute error was 1.57 eV (47% of the mean size) in rev-vdW-DF2, 1.59 (47%) in r²SCAN+rVV10, 1.94 (57%) in optB88-vdW and 1.76 (52%) in RPBE. Every one was too far uphill in every method, so the methods' spread doesn't show this error. VASP repeated three of them in all but RPBE, and was a further 0.05 to 0.36 eV uphill (2% to 13% of the error). In rev-vdW-DF2, 93 differences between them of over 0.3 eV (5.1 on average) were 15% off, and 95% had the right sign. So rev-vdW-DF2 missed our pass mark (0.5 eV and 15%). For 3 that burn two precursors' ligands, the mean absolute error was 5.53 eV (8.9% of the mean size) in rev-vdW-DF2, 4.46 (7.1%) in r²SCAN+rVV10, 5.67 (9.1%) in optB88-vdW and 4.88 (7.8%) in RPBE. So rev-vdW-DF2 missed our pass mark (the same).", "Against 15 barriers of small molecules on Ru, Rh, Ir and NiAl, derived from measurements (three are those of functionals that match molecular beams, one of them RPBE), the mean absolute error was 0.41 eV (46% of the mean size) in rev-vdW-DF2, 0.50 (55%) in r²SCAN+rVV10, 0.35 (39%) in optB88-vdW and 0.16 (18%) in RPBE. On average rev-vdW-DF2 put the 7 from the gas 0.56 eV (77%) too low, the 5 splittings on the surface 0.29 eV (31%) too low and the 3 recombinations 0.28 eV (22%) too high. In rev-vdW-DF2, 29 differences between them of over 0.2 eV (0.87 on average) were 58% off, and 86% had the right sign. So rev-vdW-DF2 missed our pass mark (0.2 eV and 25%, with differences under 50% off and 85% right in sign). RPBE met it. Trends between faces are barely tested. No measured case had a halogen, a precursor or a large ligand, or was on Mo or a silicide.", "Against 9 binding energies of H, O and small molecules on Ru, Rh and Ir, derived from measurements, the mean absolute error was 0.33 eV (29% of the mean size) in rev-vdW-DF2, 0.49 (43%) in r²SCAN+rVV10, 0.33 (29%) in optB88-vdW and 0.29 (25%) in RPBE. In rev-vdW-DF2, all of them were too strong. RPBE's error is mostly that of NH₃ and two alkanes, which it binds too weakly or not at all. In rev-vdW-DF2, 7 differences between them of over 0.2 eV (0.61 on average) were 25% off, and 100% had the right sign. So rev-vdW-DF2 missed our pass mark (0.2 eV and 25%, with differences under 50% off and 85% right in sign). Trends between faces are barely tested. No measured case had a halogen, a precursor or a large ligand, or was on Mo or a compound."], "this_network": {"fragments": 44, "steps": {"with a saddle": 68, "with an estimated top": 2, "dropped, since a fragment of theirs falls apart by itself": 1}, "layers": 11}, "how_steps_are_given": "Each functional's list is the reaction energy and the barrier (electronic, in eV), and log10 of the rate constant per second at 200, 300 and 400 °C. All are for the bare face, and count from reactants that lie apart, so crowding changes them. A rate is the constant times each reactant's coverage, and a landing's is for one site at its dose's pressure. The bonds and the prefactor are rev-vdW-DF2's, and the prefactor goes with the electronic barrier at 300 °C. The lists of fastest steps rank only scissions, chosen transfers and desorption, and not additions or most other reverse steps, which may be faster.", "cycle": {"simulation": "rev-vdW-DF2's at 400 °C", "outcome": "no growth of Cu", "route": "A closed route for one unit of film, which doesn't run at any useful rate. It's pieced together from the commonest steps in any of that simulation's cycles, with a preference for taking up a co-reactant and for ordinary by-products.", "net": {"reaction": "1/3 [CuCl]3(g) + 1/2 HCHO(g) → Cu(s) + 1/2 CO(g) + HCl(g)", "electronic energy, and free energy at 200, 300 and 400 °C with each gas at 1 bar, in eV": {"rev-vdW-DF2": [-0.03, -0.47, -0.55, -0.63], "r²SCAN+rVV10": [-0.11, -0.55, -0.63, -0.71], "optB88-vdW": [0.01, -0.43, -0.51, -0.59], "RPBE": [0.17, -0.28, -0.35, -0.43]}, "agreement": "The functionals agree on the sign at 300 °C, where they differ by up to 0.28 eV, or 55% of its mean size.", "by_other_methods": {"about": "Enthalpy at 298 K, partly from measurement. The gases and the solid's free atoms are in each method, in Gaussians, with rev-vdW-DF2's vibrations. The atoms condense by their elements' measured enthalpies of sublimation (CRC Handbook, 2000), and a compound forms from its elements in rev-vdW-DF2. It has no spin–orbit coupling, whose lowering of a heavy atom would put deposition further downhill. No rate or simulation uses it. Against the tabulated enthalpies of 12 reductions of gaseous halides and oxides by H₂, the mean absolute error was 0.46 eV (20% of the mean size) in ωB97M-V, 0.55 (23%) in ωB97M(2) and 0.35 (15%) in CCSD(T). So ωB97M-V missed our pass mark (0.5 eV and 15%). On the 26 reactions by which the slabs' methods were checked, the mean absolute error was 0.72 eV (21% of the mean size) in ωB97M-V, 0.85 (25%) in ωB97M(2) and 0.32 (9.4%) in CCSD(T). On the 3 that burn ligands, the mean absolute error was 1.68 eV (2.7% of the mean size) in ωB97M-V, 1.68 (2.7%) in ωB97M(2) and 0.32 (2.1%) in CCSD(T) (on the 1 that gave a value). No scored case had Rh or Ir.", "enthalpy_at_25_°C_eV": {"CCSD(T)": 0.09, "ωB97M-V": -0.04, "ωB97M(2)": 0.11}}}, "doses": [{"dose": "[CuCl]3", "sum": "1/3 [CuCl]3(g) → Cu(s) + Cl*", "steps": [{"step": "[CuCl]3(g) → 3 CuCl*", "times": "1/3", "rev-vdW-DF2": [-1.77, 0.0, 2.9, 3.3, 3.4], "r²SCAN+rVV10": [-2.42, 0.0, 2.6, 3.0, 3.3], "optB88-vdW": [-1.87, 0.0, 2.8, 3.2, 3.4], "RPBE": [-0.22, 0.0, 2.0, 2.0, 2.0]}, {"step": "CuCl* → Cu* + Cl*", "rev-vdW-DF2": [0.05, 0.18, 10.5, 10.8, 11.1], "r²SCAN+rVV10": [0.04, 0.18, 10.4, 10.8, 11.0], "optB88-vdW": [0.07, 0.19, 10.4, 10.8, 11.0], "RPBE": [0.14, 0.25, 9.7, 10.2, 10.5], "bonds_at_the_saddle": "Cu–Cl 3.08 Å", "log10_prefactor": 12.4}, {"step": "Cu* → Cu(s)", "reaction_energy_eV": {"rev-vdW-DF2": -0.81, "r²SCAN+rVV10": -0.97, "optB88-vdW": -0.76, "RPBE": -0.7}}]}, {"dose": "HCHO", "sum": "1/2 HCHO(g) + Cl* → 1/2 CO(g) + HCl(g)", "steps": [{"step": "HCHO(g) → HCHO*", "times": "1/2", "rev-vdW-DF2": [-0.29, 0.0, 4.1, 3.8, 3.6], "r²SCAN+rVV10": [-0.6, 0.0, 5.2, 5.1, 5.1], "optB88-vdW": [-0.3, 0.0, 4.1, 3.8, 3.6], "RPBE": [0.42, 0.42, -3.5, -2.5, -1.7]}, {"step": "HCHO* → HCO* + H*", "times": "1/2", "rev-vdW-DF2": [0.26, 0.75, 6.8, 7.9, 8.7], "r²SCAN+rVV10": [0.2, 0.76, 6.7, 7.8, 8.7], "optB88-vdW": [0.29, 0.81, 6.1, 7.4, 8.3], "RPBE": [0.2, 0.72, 7.1, 8.2, 9.0], "bonds_at_the_saddle": "C–H 1.57 Å", "log10_prefactor": 14.5}, {"step": "HCO* → CO* + H*", "times": "1/2", "rev-vdW-DF2": [-0.88, 0.21, 12.5, 12.7, 12.9], "r²SCAN+rVV10": [-0.99, 0.19, 12.8, 12.9, 13.1], "optB88-vdW": [-0.81, 0.29, 11.6, 12.0, 12.3], "RPBE": [-0.91, 0.2, 12.7, 12.9, 13.0], "bonds_at_the_saddle": "C–H 1.45 Å", "log10_prefactor": 14.6}, {"step": "CO* → CO(g)", "times": "1/2", "rev-vdW-DF2": [0.93, 0.93, 6.4, 7.9, 9.0], "r²SCAN+rVV10": [1.14, 1.14, 4.1, 6.1, 7.4], "optB88-vdW": [0.86, 0.86, 7.1, 8.5, 9.5], "RPBE": [0.47, 0.47, 11.2, 11.9, 12.4], "log10_prefactor": 16.1}, {"step": "Cl* + H* → HCl*", "rev-vdW-DF2": [1.12, 1.33, 0.5, 2.9, 4.6], "r²SCAN+rVV10": [1.51, 1.6, -2.3, 0.6, 2.6], "optB88-vdW": [1.08, 1.33, 0.6, 3.0, 4.6], "RPBE": [0.76, 1.2, 2.0, 4.1, 5.7], "bonds_at_the_saddle": "Cl–H 1.61 Å", "log10_prefactor": 14.7}, {"step": "HCl* → HCl(g)", "rev-vdW-DF2": [0.19, 0.19, 11.7, 11.9, 12.0], "r²SCAN+rVV10": [0.25, 0.25, 11.0, 11.4, 11.6], "optB88-vdW": [0.22, 0.22, 11.3, 11.6, 11.8], "RPBE": [-0.05, 0.0, 13.0, 13.1, 13.1], "log10_prefactor": 13.5}]}]}, "competing_reactions": {"fastest_steps_of_each_reactant_and_ligand": {"CuCl*": [{"step": "CuCl* → Cu* + Cl*", "values": "as above"}, {"step": "CuCl* + H* → Cu* + HCl*", "note": "Its top isn't a converged saddle, but is held where a learned potential's was.", "rev-vdW-DF2": [1.18, 1.18, 1.7, 4.0, 5.6], "r²SCAN+rVV10": [1.54, 1.54, -1.8, 1.1, 3.2], "optB88-vdW": [1.15, 1.16, 2.0, 4.2, 5.8], "RPBE": [0.9, 1.0, 3.7, 5.6, 7.0], "log10_prefactor": 14.4}, {"step": "CuCl* → CuCl(g)", "rev-vdW-DF2": [2.44, 2.44, -9.7, -5.3, -2.2], "r²SCAN+rVV10": [2.93, 2.93, -14.9, -9.6, -5.9], "optB88-vdW": [2.47, 2.47, -9.9, -5.5, -2.4], "RPBE": [1.69, 1.69, -1.7, 1.3, 3.4], "log10_prefactor": 16.2}], "HCHO*": [{"step": "HCHO* → HCHO(g)", "rev-vdW-DF2": [0.29, 0.29, 13.0, 13.1, 13.1], "r²SCAN+rVV10": [0.6, 0.6, 10.8, 11.7, 12.4], "optB88-vdW": [0.3, 0.3, 13.0, 13.1, 13.1], "RPBE": [-0.42, 0.0, 13.0, 13.1, 13.1], "log10_prefactor": 15.7}, {"step": "HCHO* → HCO* + H*", "values": "as above"}, {"step": "HCHO* → CH2* + O*", "rev-vdW-DF2": [0.45, 1.27, -0.3, 1.9, 3.5], "r²SCAN+rVV10": [0.2, 1.19, 0.5, 2.6, 4.1], "optB88-vdW": [0.48, 1.29, -0.5, 1.8, 3.4], "RPBE": [0.58, 1.37, -1.4, 1.0, 2.7], "bonds_at_the_saddle": "C–O 2.01 Å", "log10_prefactor": 13.1}]}, "the_precursor_alone": {"about": "One dose and purge of the precursor on the clean face at 400 °C, in rev-vdW-DF2's simulation.", "gases_given_off_less_taken_up_per_nm2": {"[CuCl]3(g)": -1.6, "[CuCl]4(g)": -0.59, "CuCl(g)": -0.21}, "left_on_each_nm2": {"Cl*": 7.4}, "one_of_its_routes": "[CuCl]3(g) → 3 Cu(s) + 3 Cl*", "steps": [{"step": "[CuCl]3(g) → 3 CuCl*", "values": "as above"}, {"step": "CuCl* → Cu* + Cl*", "times": "3", "values": "as above"}, {"step": "Cu* → Cu(s)", "times": "3", "values": "as above"}]}, "by_thermodynamics": {"about": "Each reactant's most favourable overall reaction by itself or with the film, whatever its rate, among the calculated solids and this network's gases, by rev-vdW-DF2's free energy at 300 °C.", "[CuCl]3": {"reaction": "[CuCl]4(g) → 4 CuCl(s)", "electronic energy, and free energy at 200, 300 and 400 °C with each gas at 1 bar, in eV": {"rev-vdW-DF2": [-1.08, -0.29, -0.14, 0.01], "r²SCAN+rVV10": [-1.72, -0.92, -0.77, -0.62], "optB88-vdW": [-1.43, -0.63, -0.48, -0.33], "RPBE": [1.23, 2.03, 2.17, 2.32]}, "agreement": "The functionals disagree on the sign at 300 °C, where they differ by up to 2.94 eV, or 330% of its mean size."}, "HCHO": {"reaction": "HCHO(g) → 1/2 CO2(g) + 1/2 CH4(g)", "electronic energy, and free energy at 200, 300 and 400 °C with each gas at 1 bar, in eV": {"rev-vdW-DF2": [-1.35, -1.21, -1.19, -1.17], "r²SCAN+rVV10": [-1.45, -1.31, -1.29, -1.28], "optB88-vdW": [-1.33, -1.19, -1.17, -1.15], "RPBE": [-1.36, -1.22, -1.21, -1.19]}, "agreement": "The functionals agree on the sign at 300 °C, where they differ by up to 0.12 eV, or 10% of its mean size."}}, "decomposition_in_the_gas": {"method": "Single points in Gaussian bases in our DFT code, on PBE0-D3(BJ) structures, for the single steps that a search with the learned potential OrbMol-v2 found likeliest. Saddles have transition-state theory's rates, and bonds that break without one a ceiling, from rejoining at every collision. The rates are for 10 Pa of the vapour in 100 Pa of N2, and are forward ones alone, so less is lost where the products rejoin. Surfaces, chains and routes of several steps aren't counted, and can be far faster. Against 5 measured rates of silanes' and aluminium alkyls' eliminations at high pressure, the rates were off by a mean factor of 18.1 in ωB97M-V, 19.8 in PBE0-D3(BJ) and 86.0 in r²SCAN-D4. As free-energy barriers, in ωB97M-V, 8 differences between them of over 0.2 eV (0.68 on average) were 29% off, and 100% had the right sign. So ωB97M-V missed our pass mark (tenfold, with differences under 50% off and 85% right in sign). No transition metal's rate was checked, nor the slowing at low pressure. These rates aren't in the simulation.", "[CuCl]3": {"fastest_at_400_°C": "CuCl → Cu + Cl", "doubts": ["These are the rates of the route through single CuCl alone, and neither the vapour's rate nor a ceiling on it: at 300 °C it's mostly oligomers, which may decompose far faster by themselves."], "log10 of the calculated channels' forward rate per second at 200, 300 and 400 °C": {"ωB97M-V": [-45.8, -35.2, -27.9], "PBE0-D3(BJ)": [-34.2, -27.0], "r²SCAN-D4": [-48.6, -37.5, -29.8], "ωB97M(2)": [-47.5, -36.6, -29.0]}, "notes_on_the_results": {"doubts": ["The splitting of Cu2Cl2 or Cu3Cl3 or Cu4Cl4 isn't counted as decomposition. In ωB97M-V, under 0.1% of the formula units in 10 Pa are single CuCl at 100 °C, and under 0.1% at 400 °C. The total lacks their reactions with each other, and the oligomers' own channels."]}}, "HCHO": {"fastest_at_400_°C": "HCHO → CO + H2", "log10 of the calculated channels' forward rate per second at 200, 300 and 400 °C": {"ωB97M-V": [-27.2, -20.6, -16.0], "PBE0-D3(BJ)": [-26.6, -20.1, -15.5], "r²SCAN-D4": [-25.1, -18.9, -14.5], "ωB97M(2)": [-28.1, -21.3, -16.5], "CCSD(T)": [-20.5, -15.9]}}}}, "simulated_growth": {"about": "Simulated every 25 °C. Growth is the metal's atoms a nm² in the last cycle, and counts from 0.15. It's unlimited, as in chemical vapour deposition, if it's over 30 or if a dose of the precursor by itself still deposits over a quarter as much after 200 to 1,900 s of it, on the shared steps, which lack any traps or routes that this cycle's add. That deposit may then still be changing, by tenfold or more. What one reactant deposits otherwise is named at about that share, and etching is a net loss of the metal. Such rates assume an endless supply of gas. Self-limited growth needn't be saturated, since the cycle may clear the residues that stop a reactant by itself. A window is where growth is self-limited, the metal's share of the deposit is within 9 at.% of the film's, the precursor doesn't go on depositing with its residues, and no foreign solid is named. One is named only if it's favoured at the end of every dose (in unlimited growth, of the precursor's), among the elements and the incomplete set of compounds, nearly all binary, that were calculated. The face also has to hold over one atom a nm² of each of its foreign elements, even if only in whole ligands, so a solid may be favoured within a window too. Of several, the one that gains most for each of its atoms is named, though another may be more stable. All four functionals put every checked deposition from a halide, a carbonyl or RuO4 too far uphill, by about half of its enthalpy's mean size, so a lack of growth, or etching, may be false even where they agree.", "doubt": "For this halide the functionals may err downhill. rev-vdW-DF2's enthalpy of 1/4 [CuCl]4(g) → Cu(s) + 1/2 Cl2(g) at 25 °C is 0.72 eV, 28% under ωB97M-V's 1.00 (which uses the metal's measured sublimation), and optB88-vdW's is near it. So their growth, above all by the precursor alone, may be false or begin too cold. In rev-vdW-DF2 CuCl's dose is over 10,000 times its vapour pressure at 50 °C, so it would probably just condense there. The model doesn't let it, so any growth there may be false. Growth counts as self-limited at 475 to 575 °C in rev-vdW-DF2, though it's unlimited at a lower temperature. Only thresholds tell the two apart, so it may still rise in step with the dose.", "rev-vdW-DF2": {"°C": [100, 150, 200, 250, 300, 350, 400], "Cu in a cycle": [0, 0, 0, 0, 0, 0, 0.021], "Cu from the precursor alone": [0, 0, 0, 0, 0, 0, 0.013], "at_400_°C_where_the_cycles_give_no_growth": {"left_on_each_nm2": {"Cl*": 7.6}, "most_limiting_step": "HCHO* → HCO* + H*, in the dose and purge of HCHO. Its barrier on the bare face is 0.75 eV. Made ten times faster both ways, it raises the growth a few cycles later from 0.021 to 0.41, the most of 8 tried that pile up no residue. Over the last 20 of 200 more cycles the mean growth is 0.41 with that haste, and 0.021 without."}}, "r²SCAN+rVV10": {"°C": [100, 150, 200, 250, 300, 350, 400], "Cu in a cycle": [0, 0, 0, 0.0058, 0.026, 0.089, 0.29], "Cu from the precursor alone": [0, 0, 0, 0, 0, 0, 0], "at_350_°C_where_the_cycles_give_no_growth": {"left_on_each_nm2": {"Cl*": 7.4}, "most_limiting_step": "HCHO* → HCO* + H*, in the dose and purge of HCHO. Its barrier on the bare face is 0.76 eV. Made ten times faster both ways, it raises the growth a few cycles later from 0.089 to 2.8, the most of 6 tried that pile up no residue. Over the last 20 of 200 more cycles the mean growth is 2.8 with that haste, and 0.089 without."}}, "optB88-vdW": {"°C": [100, 150, 200, 250, 300, 350, 400], "Cu in a cycle": [0, 0, 0, 0, 0, 0, 0.011], "Cu from the precursor alone": [0, 0, 0, 0, 0, 0, 0], "at_400_°C_where_the_cycles_give_no_growth": {"left_on_each_nm2": {"Cl*": 7.6}, "most_limiting_step": "HCHO* → HCO* + H*, in the dose and purge of HCHO. Its barrier on the bare face is 0.81 eV. Made ten times faster both ways, it raises the growth a few cycles later from 0.011 to 0.098, the most of 8 tried that pile up no residue. Over the last 20 of 200 more cycles the mean growth is 0.099 with that haste, and 0.011 without."}}, "RPBE": {"outcomes": {"50 to 650 °C": "no growth of Cu"}, "°C": [100, 150, 200, 250, 300, 350, 400], "Cu in a cycle": [0, 0, 0, 0, 0, 0, 0], "Cu from the precursor alone": [0, 0, 0, -0.013, 0, 0, 0], "at_400_°C_where_the_cycles_give_no_growth": {"left_on_each_nm2": {}, "most_limiting_step": "HCHO* → HCO* + H*, in the dose and purge of HCHO. Its barrier on the bare face is 0.72 eV. Made ten times faster both ways, it raises the growth a few cycles later from 0.00026 to 0.0017, the most of 9 tried that pile up no residue. Over the last 20 of 200 more cycles the mean growth is 0.0017 with that haste, and 0.00026 without."}}, "rev-vdW-DF2, if every adsorbate crowds every other": {"50 to 450 °C": "no growth of Cu", "475 °C": "unlimited growth", "500 to 575 °C": "self-limited growth", "600 to 650 °C": "unlimited growth"}, "rev-vdW-DF2, if a metal atom can join or leave the film with one halogen, as at a kink": {"50 to 425 °C": "no growth of Cu", "450 °C": "unlimited growth", "475 to 575 °C": "self-limited growth", "600 to 650 °C": "unlimited growth"}}, "one_simulated_cycle": {"about": "Cycle 49 of rev-vdW-DF2's simulation at 400 °C, on each nm². Only the largest amounts are given.", "doses": [{"dose": "[CuCl]3", "gases_given_off_less_taken_up": {"CuCl(g)": -0.11}, "left_after_its_purge": {"Cl*": 7.7}}, {"dose": "HCHO", "gases_given_off_less_taken_up": {"CuCl(g)": 0.087, "HCl(g)": 0.017, "HCHO(g)": -0.0084, "CO(g)": 0.0084}, "left_after_its_purge": {"Cl*": 7.6}}]}, "simulated_window_up_to_400_°C": {"rev-vdW-DF2": "none", "r²SCAN+rVV10": "375 to 400 °C", "optB88-vdW": "none", "RPBE": "none", "agreement": "The functionals disagree on whether there is one.", "rev-vdW-DF2, if every adsorbate crowds every other": "none", "rev-vdW-DF2, if a metal atom can join or leave the film with one halogen, as at a kink": "none"}}